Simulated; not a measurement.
{"formula": "PtB2S4O16", "space_group": "P-1", "property": "one free layer's structure and bands, and the energy to peel it off the crystal", "method": {"name": "r²SCAN+rVV10, with HSE06 for the gap that is marked so", "program": "dft", "known_error": "In our tests its exfoliation energies lay within the wide scatter of measurements for three crystals and 35% under the one measurement for a fourth, the gaps of 11 monolayers were on average a fifth narrower than tunnelling spectra give on a substrate (which itself narrows them), and the ionisation energies of three dichalcogenides were within 0.15 eV of the usual values on a substrate, so that with the narrow gaps their affinities came out 0.4 to 0.6 eV too large, while wide-gap BN's ionisation energy was 1.5 eV too small. Those tests were all without HSE06."}, "notes": ["Here k is in the reciprocal vectors of the layer's cell.", "The layer's other figures leave out spin–orbit coupling.", "The shortest contact between the crystal's layers is O–O.", "The layer was relaxed with about 14 Å of vacuum between its images, keeping its symmetry, and wasn't tested for distortions or unstable vibrations. Its cell is converged to about 0.3% by its stress, with any steps made between relaxations in fixed cells.", "The space group and the ground state are the bulk crystal's, as are the sizes of the errors in the later notes, though their warnings about the method hold for the layer too.", "The remaining notes are on the crystal's structure and ground state.", "In our tests on compounds of Rh, Ir, Pd, Pt or Au with oxygen or a halogen, the gap in r²SCAN+rVV10 was typically 30 to 50% narrower than HSE06's, which may itself be too wide.", "With spin–orbit coupling a gap in r²SCAN+rVV10 is usually too narrow, so it needn't be nearer the real one than the gap without."], "caution": "Some of these results are doubtful; see the notes after them.", "structure": {"free_layer": {"layer_group_in_its_standard_setting": "p-1", "cell": {"a": 7.229, "b": 7.779, "gamma": 107.1}, "columns": ["element", "x", "y", "height_Å"], "atoms": [["Pt", 0.0, 0.0, 0.0], ["B", 0.2695, 0.5079, -0.496], ["B", 0.7305, 0.4921, 0.496], ["S", 0.9892, 0.6418, -1.424], ["S", 0.415, 0.2219, -0.323], ["S", 0.585, 0.7781, 0.323], ["S", 0.0108, 0.3582, 1.424], ["O", 0.9647, 0.7015, -2.719], ["O", 0.1148, 0.5146, -1.428], ["O", 0.4737, 0.1174, -1.295], ["O", 0.3415, 0.3634, -1.039], ["O", 0.7921, 0.5225, -0.901], ["O", 0.7327, 0.8748, -0.668], ["O", 0.4238, 0.6782, -0.616], ["O", 0.0778, 0.7764, -0.373], ["O", 0.9222, 0.2236, 0.373], ["O", 0.5763, 0.3219, 0.616], ["O", 0.2673, 0.1253, 0.668], ["O", 0.2079, 0.4775, 0.901], ["O", 0.6585, 0.6366, 1.039], ["O", 0.5263, 0.8826, 1.295], ["O", 0.8852, 0.4854, 1.428], ["O", 0.0352, 0.2985, 2.719]], "relaxed_in": "r²SCAN+rVV10"}, "bulk_crystal": {"cell": {"a": 5.354, "b": 7.218, "c": 7.866, "alpha": 73.12, "beta": 82.62, "gamma": 98.62}, "sites": [["Pt", "1a", 0, 0, 0], ["B", "2i", 0.0966, 0.2844, 0.4789], ["S", "2i", 0.0713, 0.4258, 0.7651], ["S", "2i", 0.2674, 1.031, 0.3193], ["O", "2i", 0.064, 0.0878, 0.2146], ["O", "2i", 0.1113, 0.4421, 0.3099], ["O", "2i", 0.1184, 0.749, 0.1127], ["O", "2i", 0.1704, 0.8197, 0.4523], ["O", "2i", 0.2068, 0.3709, 0.6076], ["O", "2i", 0.2757, 0.1589, 0.4433], ["O", "2i", 0.2608, 0.515, 0.8416], ["O", "2i", 0.5144, 1.0416, 0.2263]], "relaxed_in": "r²SCAN+rVV10", "starting_structure": "a guess, made by putting other elements into another crystal's structure, and relaxing or resizing it with learned potentials"}}, "values": {"exfoliation_energy_meV_per_Å2": 13.5, "exfoliation_energy_meV_per_atom": 32, "layer_band_gap_eV": 3.2, "layer_gap_is_direct": null, "layer_least_direct_gap_eV": 3.21, "layer_least_direct_gap_at": "Γ", "layer_band_gap_hse06_eV": 4.73, "layer_band_gap_with_spin_orbit_eV": 2.94, "layer_ionisation_energy_eV": 7.91, "layer_electron_affinity_eV": 4.71, "layer_magnetic_order": "none", "layer_thickness_between_outermost_nuclei_Å": 5.44, "layer_strain_when_freed_percent": {"least": -1.2, "greatest": 0.2}, "layer_spacing_in_the_crystal_Å": 5.21, "shortest_contact_between_layers_Å": 2.9}, "ground_state": {"method": "r²SCAN+rVV10", "program": "dft", "energy_above_hull_meV_per_atom": 6, "magnetic_order": "none"}, "notes_on_the_results": {"notes": ["The layer's gap comes out indirect, with its valence top at Γ and its conduction bottom at k = (0, 0.5), but by under 0.1 eV, too little for the method to settle.", "In HSE06, by the DFT code, at the same positions and without spin–orbit coupling, the layer's gap is 4.73 eV, direct or nearly so. The crystal's gap in HSE06 is 4.48 eV.", "In the DFT code's r²SCAN+rVV10, the layer's gap is 2.94 eV with spin–orbit coupling and 3.20 eV without.", "The remaining notes are on the crystal's structure and ground state.", "The crystal's relaxation moved far from the starting structure."]}, "run_times": {"this_property": ["r²SCAN+rVV10 single point, 14 runs (23 atoms): from 9 s to 15 s (both of those: 72 k-points) on 16 vCPUs (AMD EPYC), summing to 2.6 min.", "r²SCAN+rVV10 relaxation in a fixed cell, 5 runs (23 atoms, 12 k-points, cell with vacuum): from 15 s (8 steps) to 19 s (7 steps) on 16 vCPUs (AMD EPYC), summing to 85 s.", "r²SCAN+rVV10 single point with band energies, 4 runs (23 atoms, 12 k-points, cell with vacuum): from 23 s to 34 s (both of those: bands at 42 k-points) on 16 vCPUs (AMD EPYC), summing to 1.8 min.", "HSE06 single point with band energies (23 atoms, 6 k-points, bands at 2 k-points, cell with vacuum): 30 s on 32 vCPUs (AMD EPYC).", "HSE06 single point with band energies (23 atoms, 45 k-points, bands at 3 k-points): 39 s on 16 vCPUs (AMD EPYC).", "r²SCAN+rVV10+SOC single point with band energies, 2 runs (23 atoms, 9 k-points, cell with vacuum): 30 s (with a search for the band edges over many further k-points) and 33 s (bands at 13 k-points) on 16 vCPUs (AMD EPYC).", "Together these used 2.3 vCPU-hours."]}}